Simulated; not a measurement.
{"formula": "YbPuSi2O7", "space_group": "C2", "property": "band gap", "method": {"name": "HSE06, without phonons or spin–orbit coupling", "program": "dft", "known_error": "In our tests HSE06 gave no result for about one crystal in 500."}, "notes": ["The remaining notes are on the crystal's structure and ground state.", "r²SCAN binds trivalent Yb too weakly, by about 0.6 eV for each Yb atom beyond its usual error, and divalent YbCl₂ by 0.4, in our tests against measurement. It also puts Yb's filled 4f levels too high, which narrows the gap of a compound of divalent Yb or closes it.", "A partly filled 5f shell has several states in r²SCAN, and a calculation can end in one that is up to 0.1 eV per atom above the lowest, with another gap and another ranking of the magnetic orders.", "r²SCAN can give a metal moments that are too large, or that the real one lacks, and can choose the wrong order."], "caution": "The crystal's structure or ground state is in some doubt; see the notes after the results.", "values": {"band_gap_eV": null}, "structure": {"cell": {"a": 6.997, "b": 9.01, "c": 4.735, "beta": 100.96}, "sites": [["Yb", "2a", 0, 0, 0], ["Pu", "2a", 0, 0.6091, 0], ["Si", "4c", 0.2155, 0.3087, 0.4156], ["O", "2b", 0, 0.3274, 0.5], ["O", "4c", 0.1277, 0.8027, 0.2837], ["O", "4c", 0.2474, 0.4556, 0.2291], ["O", "4c", 0.2259, 0.1589, 0.2264]], "relaxed_in": "r²SCAN", "starting_structure": "a calculated one from the Alexandria database"}, "ground_state": {"method": "r²SCAN", "program": "dft", "energy_above_hull_meV_per_atom": 0, "band_gap_eV": 0.0, "band_gap_with_spin_orbit_eV": 0.0, "magnetic_order": "antiferromagnetic"}, "notes_on_the_results": {"notes": ["HSE06 gave no result. The electrons did not reach self-consistency.", "The remaining notes are on the crystal's structure and ground state.", "The crystal's relaxation moved far from the starting structure.", "The ground state's moments on plutonium are the spins alone, without the orbital moments that spin–orbit coupling brings. The real moments on plutonium, and their order, may be quite different, or they may vanish.", "The ground state's Fermi level lies less than 0.1 eV above a gap of about 0.7 eV, with 2 electrons between them for every 22 atoms, and less than 0.1 eV below a gap of about 0.7 eV, with 2 holes between them for every 22 atoms. r²SCAN puts the filled 5f levels of plutonium too high and the empty ones too low, which can close a gap. Such salts are usually insulators, so the real crystal may well have a gap."]}, "run_times": {"this_property": ["HSE06 single point with band energies, with its SCF unconverged, 2 runs (22 atoms, 60 k-points, bands at 6 k-points, spin-polarised): 2.4 to 3.4 min each on 16 vCPUs.", "HSE06 single point with band energies, with its SCF unconverged, 2 runs (22 atoms, 60 k-points, bands at 6 k-points, spin-polarised): 2.4 to 3.2 min each on 32 vCPUs.", "PBEsol+U single point, 3 runs (22 atoms, 12 k-points, spin-polarised): 33 s to 8.0 min each on 4 vCPUs, summing to 10 min.", "PBEsol+U search for the lowest filling of the orbitals (22 atoms, 12 k-points, spin-polarised, light settings): 13 min on 4 vCPUs (Intel Xeon).", "PBEsol+U single point, with its SCF unconverged (22 atoms, 12 k-points, spin-polarised): 2.5 min on 4 vCPUs (Intel Xeon).", "Together these used 6.3 vCPU-hours."]}}